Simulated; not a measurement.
{"formula": "Zr2CoSn2", "space_group": "C2/m", "property": "plasma frequency and Fermi velocity", "method": {"name": "r²SCAN", "program": "The DFT code and BoltzTraP2 26.3.1", "known_error": "In our tests on 28 metals, its plasma frequencies missed the measured ones by 13% in the median and were mostly too high, most of all in the magnets Fe and FeSn, at 1.7 and 2.6 times the measured."}, "notes": ["BoltzTraP2 interpolated the bands from 3087 irreducible k-points. The sums over the Fermi surface are at 300 K, without spin–orbit coupling. The plasma frequency is Drude's, unscreened. All electrons are taken to have one mean free path λ, which isn't calculated. Correlations that make electrons heavier are left out.", "These are the figures of the magnetic order that is given, and can change much with that order.", "The remaining notes are on the crystal's structure and ground state.", "r²SCAN puts the magnetic metals Cr, Fe and Co too low in energy beside many of their compounds, so one that has been made can seem unstable, most of all where that element is among its competing phases.", "r²SCAN can give a metal moments that are too large, or that the real one lacks, and can choose the wrong order."], "caution": "The crystal's structure or ground state is in some doubt; see the notes after the results.", "structure": {"cell": {"a": 10.417, "b": 4.132, "c": 10.452, "beta": 116.37}, "sites": [["Zr", "4i", 0.0148, 0, 0.1733], ["Zr", "4i", 0.1825, 0, 0.6273], ["Co", "4i", 0.2846, 0, 0.1863], ["Sn", "4i", 0.3397, 0, 0.9507], ["Sn", "4i", 0.4567, 0, 0.6145]], "relaxed_in": "r²SCAN", "starting_structure": "a calculated one from the Alexandria database"}, "values": {"plasma_frequency_eV": 1.93, "rms_fermi_velocity_1e5_m_per_s": 2.87, "resistivity_times_mean_free_path_1e-16_ohm_m2": 41.0, "lowest_plasma_frequency_eV": 1.61, "highest_plasma_frequency_eV": 2.22, "resistivity_times_mean_free_path_along_best_axis_1e-16_ohm_m2": 32.0, "resistivity_times_mean_free_path_along_worst_axis_1e-16_ohm_m2": 59.0}, "ground_state": {"method": "r²SCAN", "program": "dft", "energy_above_hull_meV_per_atom": 75, "magnetic_order": "antiferromagnetic"}, "notes_on_the_results": {"notes": ["The plasma frequency is 2.22 eV along b, 1.91 at 3° from [10−1] and 1.61 at 3° from [101], with a root mean square of 1.93. On their own k-mesh, these sums have 0.35 states per eV and atom at the Fermi level.", "The resistivity times λ is 32.0 × 10⁻¹⁶ Ω m² along b, 40.1 at 16° from a and 59.0 at 16° from the normal to the ab plane, with a harmonic mean of 41.0.", "The remaining notes are on the crystal's structure and ground state.", "A non-collinear magnetic order, of which none was calculated, is likely to be lower."]}, "run_times": {"this_property": ["r²SCAN single point with band energies, 17 runs (20 atoms, 256 k-points, spin-polarised): from 60 s (bands at 64 k-points) to 3.3 min (bands at 320 k-points) on 16 vCPUs, summing to 35 min.", "BoltzTraP2, band interpolation and Boltzmann transport, 5 runs (20 atoms, 18 bands): from 4 s (64 irreducible k-points) to 68 s (3,087 irreducible k-points) on 4 vCPUs (AMD EPYC), summing to 89 s.", "Together these used 9.5 vCPU-hours."]}}